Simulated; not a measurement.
{"formula": "In3VO7", "space_group": "Cmcm", "property": "pair of antisites", "of": {"defect": "In and V on each other's sites", "charge": 0}, "method": {"name": "r²SCAN supercell, relaxed in a fixed cell", "program": "dft", "known_error": "It wasn't checked against measurement; in our tests larger cells changed it by up to 0.52 eV, and may change it by more where the two atoms aren't neighbours or leave their sites."}, "notes": ["Only the neutral defect was calculated, though in a crystal with a gap a charged one may cost less.", "An element's sites are numbered in the order in which the structure lists them.", "The remaining notes are on the crystal's structure and ground state.", "The gap in r²SCAN is typically 20 to 30% too narrow, by our tests."], "structure": {"cell": {"a": 10.263, "b": 7.384, "c": 6.953}, "sites": [["In", "4c", 0, 0.4403, 0.25], ["In", "8d", 0.25, 0.25, 0], ["V", "4c", 0, 0.9779, 0.25], ["O", "4a", 0, 0, 0], ["O", "8e", 0.3652, 0, 0], ["O", "8g", 0.1268, 0.1952, 0.25], ["O", "8g", 0.1326, 0.8257, 0.25]], "relaxed_in": "r²SCAN", "starting_structure": "a calculated one from the Alexandria database"}, "values": {"energy_to_exchange_two_nearby_atoms_eV": null}, "ground_state": {"method": "r²SCAN", "program": "dft", "energy_above_hull_meV_per_atom": 66, "magnetic_order": "none"}, "notes_on_the_results": {"notes": ["Its energy isn't settled. Of the 26 atoms over 5.1 Å away, it moves 3 by more than the 0.5 Å that is allowed. The largest such move is O's 0.71 Å, so the supercell may be too small for it, or the crystal unstable. The crystal itself has a lower form, into which the defect lets it relax. With both atoms back on their own sites, the supercell of 88 atoms relaxes to 6 meV per atom under the crystal, or 0.54 eV in all. There O has moved furthest, by 0.57 Å, and to within 0.1 Å the space group is P1. In a supercell of 88 atoms that repeats every 10.1 Å, the calculation gave 1.81 eV for the exchange of In2–V (3.69 Å). The swap is set against the supercell relaxed without it, which lies 0.54 eV under the undistorted crystal. A lone swap's energy in this crystal may be very different, so nothing here counts as a value. A learned potential (PET-OMat) finds the crystal itself ready to distort, as DFT does, so DFT started from the undistorted crystal. Other minima weren't looked for, and one may be lower."]}, "run_times": {"this_property": ["The learned potential PET-OMat, relaxations of a supercell with an antisite pair (88 atoms, 3 defect positions): 72 s on 16 vCPUs (AMD EPYC).", "r²SCAN relaxation in a fixed cell, 4 runs (88 atoms, 8 k-points): from 45 s (9 steps) to 2.8 min (18 steps) on 16 vCPUs (AMD EPYC), summing to 6.7 min.", "r²SCAN single point, 9 runs (88 atoms): from 31 s (8 k-points, spin-polarised) to 83 s (3×3×3 k-mesh) on 16 vCPUs (AMD EPYC), summing to 7.7 min.", "r²SCAN single point, 2 runs (22 atoms): 11 s (32 k-points) and 18 s (108 k-points) on 4 vCPUs (AMD EPYC).", "Together these used 4.2 vCPU-hours.", "Its runs, timed or not, include those on the perfect crystal."]}}